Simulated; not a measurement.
{"formula": "KBe2(BO3)F2", "space_group": "R-3c", "property": "Seebeck coefficient against doping and temperature", "of": {"carriers": "electrons"}, "method": {"name": "Boltzmann equation at a constant relaxation time, on r²SCAN's bands with spin–orbit coupling", "program": "The DFT code and BoltzTraP2 26.3.1", "known_error": "In our only tests with gaps over 1 eV in r²SCAN, on three oxides and TiCoSb, whose gaps reach 2.2 eV, it fell short of all 14 measured coefficients, typically by a third."}, "notes": ["BoltzTraP2 interpolated the bands from 71 k-points that symmetry leaves distinct, and misses further points near the edges by about 1 meV.", "Each mass is that of one parabolic band with as many electrons and the same conductivity or Seebeck coefficient.", "The values without an axis are for grains of all orientations side by side.", "While one sign of carrier conducts, the coefficient depends on how the relaxation time changes with energy, and not on its length. The second set of values has scattering in proportion to the density of states, which in doped crystals missed measurements by more, nearly always falling short, and sometimes had the wrong sign.", "Doping only moves the Fermi level in the static crystal's bands, which is crude at 10²¹ per cm³. Phonon drag and polarons are left out, and whether the crystal can be so doped or so heated isn't calculated.", "The remaining notes are on the crystal's structure and ground state.", "The gap in r²SCAN is typically 20 to 30% too narrow, by our tests."], "caution": "Some of these results are doubtful; see the notes after them.", "structure": {"cell": {"a": 4.425, "c": 37.071}, "sites": [["K", "6b", 0, 0, 0], ["Be", "12c", 0, 0, 0.0988], ["B", "6a", 0, 0, 0.25], ["O", "18e", 0.3094, 0, 0.25], ["F", "12c", 0, 0, 0.1398]], "relaxed_in": "r²SCAN", "starting_structure": "a measured one from the Crystallography Open Database"}, "values": {"net_doping_per_cm3": [1e+18, 1e+19, 1e+20, 1e+21], "seebeck_coefficient_microvolt_per_K": {"300 K": [-425, -233, -78, null], "600 K": [-516, -320, -142, null], "900 K": [-571, -374, -187, null]}, "seebeck_coefficient_with_scattering_by_density_of_states_microvolt_per_K": {"300 K": [-376, -189, -51, null], "600 K": [-468, -273, -104, null], "900 K": [-522, -326, -146, null]}, "seebeck_coefficient_by_axis_microvolt_per_K": {"a": {"300 K": [-425, -233, -79, null], "600 K": [-516, -320, -141, null], "900 K": [-569, -372, -185, null]}, "c": {"300 K": [-425, -232, -76, null], "600 K": [-516, -320, -144, null], "900 K": [-573, -376, -191, null]}}, "conductivity_over_relaxation_time_1e18_per_ohm_m_s": {"300 K": [0.048, 0.48, 4.6, null], "600 K": [0.047, 0.47, 4.6, null], "900 K": [0.046, 0.46, 4.6, null]}, "conductivity_over_relaxation_time_by_axis_1e18_per_ohm_m_s": {"a": {"300 K": [0.044, 0.44, 4.3, null], "600 K": [0.043, 0.43, 4.2, null], "900 K": [0.042, 0.42, 4.2, null]}, "c": {"300 K": [0.056, 0.55, 5.4, null], "600 K": [0.054, 0.54, 5.3, null], "900 K": [0.054, 0.54, 5.4, null]}}, "fermi_level_above_the_conduction_band_bottom_eV": {"300 K": [-0.06, 0.0, 0.13, null], "600 K": [-0.18, -0.06, 0.11, null], "900 K": [-0.32, -0.14, 0.08, null]}, "conductivity_mass_in_electron_masses": {"300 K": [0.59, 0.59, 0.61, null], "600 K": [0.6, 0.6, 0.61, null], "900 K": [0.61, 0.61, 0.62, null]}, "seebeck_mass_in_electron_masses": {"300 K": [0.59, 0.59, 0.58, null], "600 K": [0.6, 0.6, 0.61, null], "900 K": [0.61, 0.61, 0.62, null]}, "highest_power_factor_over_relaxation_time_1e10_W_per_m_K2_s": {"300 K": 3.2, "600 K": 9.6, "900 K": 18}, "doping_at_that_power_factor_per_cm3": {"300 K": 4e+19, "600 K": 2e+20, "900 K": 2e+20}, "seebeck_coefficient_at_that_power_factor_microvolt_per_K": {"300 K": -131, "600 K": -95, "900 K": -129}, "with_a_coefficient_of_at_least_100_microvolt_per_K": {"highest_power_factor_over_relaxation_time_1e10_W_per_m_K2_s": {"600 K": 9.6}, "doping_at_that_power_factor_per_cm3": {"600 K": 2e+20}, "seebeck_coefficient_at_that_power_factor_microvolt_per_K": {"600 K": -101}}, "gap_of_these_bands_eV": 6.93}, "ground_state": {"method": "r²SCAN", "program": "dft", "energy_above_hull_meV_per_atom": 0, "magnetic_order": "none"}, "notes_on_the_results": {"notes": ["The bands have a gap of 6.93 eV, against a gap of 6.94 eV without spin–orbit coupling.", "Within 0.3 eV of their bottom, the conduction bands have minima at Γ (one valley).", "A null Seebeck coefficient at one doping is where the Fermi level would lie over 0.5 eV beyond the gap, which wasn't calculated.", "The highest power factor is sought among the dopings of 10¹⁷ to 10²¹ per cm³ that give the coefficient the carriers' own sign, and leave the Fermi level within 0.5 eV of the gap. At 600 K its coefficient is under 100 μV/K in size, so the carriers' own conduction of heat would leave a poor thermoelectric."]}, "run_times": {"this_property": ["r²SCAN+SOC single point with band energies, 3 runs (18 atoms, 50 k-points): from 13 s (bands at 24 k-points) to 16 s (bands at 29 k-points) on 16 vCPUs (Intel Xeon), summing to 43 s.", "BoltzTraP2, band interpolation and Boltzmann transport (18 atoms, 11 bands, 71 irreducible k-points): 6 s on 4 vCPUs (AMD EPYC).", "BoltzTraP2, band interpolation and search for valleys (18 atoms, 11 bands, 71 irreducible k-points): 4 s on 4 vCPUs (AMD EPYC).", "Together these used 12 vCPU-minutes."]}}